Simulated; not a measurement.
{"formula": "AgAlS2", "space_group": "I-42d", "property": "point defect", "of": {"defect": "F on S's site"}, "method": {"name": "HSE06 supercell at one k-point, with the atoms held where r²SCAN left them after a search in PBEsol, and corrected for its size", "program": "VASP 6.6.1, with our DFT code for the band gap and the permittivities, and pydefect 0.10.1 for the correction", "known_error": "Twenty donors' levels were 0.13 eV from measured ones on average, but the eight deeper than 0.1 eV were 0.3 off and the worst 1.2."}, "notes": ["Charges from +1 to −1 were calculated, in a supercell of 48 atoms whose images lie 10.4 Å apart. There, at one mean-value k-point, away from Γ, VASP relaxed ten defect structures with PBEsol, and then, with r²SCAN, the best at each charge that the defect held. A relaxation stops, often at its first step in the second functional, once it is predicted to gain under 4 meV more in the first or 8 meV in the second, and that gain is counted. One that runs out of steps may have up to 50 meV left. The size correction (after Kumagai and Oba) uses a static permittivity of 7.5 to 7.7 by axis.", "Only the nearest neighbours are listed, so longer bonds may be left out.", "The remaining notes are on the crystal's structure and ground state.", "r²SCAN puts Cu's and Ag's filled d levels too high, so such a compound's gap is typically 0.6 to 1.1 eV too narrow, and can close."], "caution": "Some of these results are doubtful; see the notes after them.", "values": {"host_band_gap_eV": 3.15, "stable_charges": [1, -1], "transition_levels": [{"charges": "+1/-1", "above_valence_band_eV": 2.36, "below_conduction_band_eV": 0.79}]}, "structure": {"cell": {"a": 5.732, "c": 10.34}, "sites": [["Ag", "4a", 0, 0, 0], ["Al", "4b", 0, 0, 0.5], ["S", "8d", 0.2953, 0.25, 0.125]], "relaxed_in": "r²SCAN", "starting_structure": "a measured one from the Crystallography Open Database"}, "ground_state": {"method": "r²SCAN", "program": "our DFT code", "energy_above_hull_meV_per_atom": 0, "magnetic_order": "none"}, "notes_on_the_results": {"notes": ["VASP then ran HSE06 on three of the defect's structures and on the perfect cell, with the atoms held. Those are the states that were stable in r²SCAN or might become so, and the hybrid hasn't tested any other charge. The valence-band top is the perfect cell's highest level, moved by r²SCAN's step from its k-point to the true top, and the gap of 3.2 eV is HSE06's by our DFT code.", "As the Fermi level rises through the gap, the defect's charge goes from +1 to −1. (+1/−1) lies 2.36 eV above the valence-band top and 0.79 eV below the conduction-band bottom. It takes more than one electron at once (negative U), and there the charge 0 lies 0.46 eV higher.", "Counting from the valence-band top, the study from r²SCAN's energies, in the same gap, has (+1/−1) at 2.26 eV.", "At a charge of +1, it has 2 Al at 1.86 Å, where S had 2 Al at 2.26 Å and 2 Ag at 2.57 Å, and lies 0.8 Å off the site, and 2 Ag atoms have moved 0.7 Å away from the defect's site. At a charge of −1, it has 2 Al at 1.76 to 1.93 Å, where S had 2 Al at 2.26 Å and 2 Ag at 2.57 Å, and lies 1.5 Å off the site, and 2 Ag atoms have moved 0.7 to 0.8 Å towards the defect's site.", "HSE06 often makes so wide a gap too narrow, by a few tenths of an eV or, in the widest, by over 2 eV, so levels may lie further from one edge or both than is given, and one just inside the true gap may be missed."]}, "run_times": {"this_property": ["Our DFT code, r²SCAN single point (8 atoms, 75 k-points): 3 s on 4 vCPUs (AMD EPYC).", "Our DFT code, HSE06 single point with band energies (8 atoms, 75 k-points, bands at 2 k-points): 19 s on 16 vCPUs (AMD EPYC).", "Our DFT code, r²SCAN single point with band energies (8 atoms, 5×5×5 k-mesh, bands at 4 k-points): 4 s on 4 vCPUs (AMD EPYC).", "Our DFT code, r²SCAN DFPT Γ-point phonons, permittivity and Born charges with their ground state (8 atoms, 5×5×5 k-mesh, 5×5×5 k-mesh for the density and further k-points of its own for the field's response): 40 s on 16 vCPUs (Intel Xeon).", "pydefect, finite-size charge corrections, 14 runs: 2 to 3 s each on 4 vCPUs (AMD EPYC), summing to 29 s.", "Its runs, timed or not, include those on the perfect crystal, and the semilocal search for the defect's structures."]}}